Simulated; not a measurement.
{"formula": "MgCdO2", "space_group": "R-3m", "property": "point defect", "of": {"defect": "Cl on O's site"}, "method": {"name": "r²SCAN supercell at one k-point, searched from several starting structures in PBEsol, relaxed in VASP, given its energies by single points in our DFT code, corrected for its size, and set against HSE06's band edges", "program": "VASP 6.6.1 for the supercells' structures, with our DFT code for their energies, our DFT code for the band edges and the permittivity, and pydefect 0.10.1 for the correction", "known_error": "Twenty donors' levels were 0.15 eV from measured ones on average, but the seven deeper than 0.1 eV were 0.4 off and the worst 1.4; formation energies were 0.5 eV off for Schottky and Frenkel pairs, nearly all in halides, and a like calculation of neutral oxygen vacancies was 0.8 eV off. All those tests but the oxygen vacancies' had VASP's energies for the supercells, and not our DFT code's. The cells weren't relaxed again in our DFT code, which would usually change the energies only slightly."}, "notes": ["Charges from +1 to −1 were calculated, in a supercell of 72 atoms whose images lie 9.5 Å apart. There, at one mean-value k-point, away from Γ, VASP relaxed ten defect structures with PBEsol, and then, with r²SCAN, the best at each charge that the defect held. A relaxation stops, often at its first step in the second functional, once it is predicted to gain under 4 meV more in the first or 8 meV in the second, and that gain is counted. One that runs out of steps may have up to 50 meV left. The size correction (after Kumagai and Oba) uses a static permittivity of 13.5 to 14.9 by axis.", "The remaining notes are on the crystal's structure and ground state.", "The gap of an oxide of Zn, Cd, In or tetravalent Sn in r²SCAN is often half the real one."], "caution": "Some of these results are doubtful; see the notes after them.", "values": {"host_band_gap_eV": 2.93, "stable_charges": [1, 0], "further_charges_may_be_stable": true, "transition_levels": [{"charges": "+1/0", "above_valence_band_eV": 2.92, "below_conduction_band_eV": 0.02, "kind": "shallow donor"}], "formation_energy_with_fermi_level_at_valence_band_top_eV": {"+1": -0.24, "0": 2.68}, "formation_energy_with_fermi_level_in_mid_gap_eV": 1.23, "growth_for_these_energies": {"favours_the_defect": "most", "chemical_potentials_from_elements_at_0_K_eV": {"Cl": -2.08, "O": -2.51}, "in_equilibrium_with": ["the phases into which the crystal would decompose, in its place", "elemental Cd", "solid CdO from the Materials Project", "solid Cd₃O₂Cl₂ from the Materials Project"]}}, "structure": {"cell": {"a": 3.139, "c": 15.717}, "sites": [["Mg", "3a", 0, 0, 0], ["Cd", "3b", 0, 0, 0.5], ["O", "6c", 0, 0, 0.2604]], "relaxed_in": "r²SCAN", "starting_structure": "a calculated one from the Open Quantum Materials Database"}, "ground_state": {"method": "r²SCAN", "program": "our DFT code", "energy_above_hull_meV_per_atom": 59, "magnetic_order": "none"}, "notes_on_the_results": {"notes": ["Aligned by the mean electrostatic potential, HSE06's valence-band top lies 0.76 eV below r²SCAN's, and its conduction-band bottom 0.13 eV above r²SCAN's, whose gap is 2.04 eV with the supercell's settings. Unless it is said below, a deep level stays put while those edges move, so its depth changes by that edge's shift.", "The formation energies and levels are from single points in our DFT code with r²SCAN, at the same k-point, on the structures that VASP relaxed: the perfect cell's and the defect's at a charge of +1. The elements' energies are our DFT code's too, as the chemical potentials are. The structures, the spins, the orbitals that decide which states count and the band masses are VASP's. So are r²SCAN's own gap and band edges above.", "The level (+1/0) is shallow: no deeper state of its electron was found by a search that began in PBEsol, and a hydrogen-like model with a calculated band mass of 0.26 free-electron masses binds it by roughly 0.017 eV.", "At a charge of +1, it has 3 Mg at 2.41 Å and 3 Cd at 2.52 Å, where O had 3 Mg at 2.14 Å and 3 Cd at 2.34 Å.", "These energies put the crystal 59 meV per atom above its competing phases of other formulas, so it is taken as level with them, which narrows the chemical potentials' range or fixes them.", "At a charge of −1 the extra electrons spread widely from each of the search's usual starting structures that settled in PBEsol, whose conduction band lies too low. So four distorted starting structures were relaxed again at a k-point where that band lies 1.01 eV higher. None gave a settled structure with those electrons localised in the gap. A DX centre isn't ruled out.", "Cl₂ and O₂ are taken as no richer than at 1000 K and 1 bar, and all else is at 0 K. With the Fermi level less than 0.24 eV above the valence-band top its energy is below zero, so it would form until it had pushed the Fermi level back. No growth is in equilibrium with so unstable a crystal. Its own atoms' chemical potentials are on average 0.06 eV higher than those that are used, and one element's may be many times that, which would shift the formation energies, but not the levels. The supercell's shape and volume were held, and the strain around this Cl reaches its images, so the formation energies may be too high or too low.", "Only the nearest neighbours are listed, so longer bonds may be left out. HSE06 often makes so wide a gap too narrow, by a few tenths of an eV or, in the widest, by over 2 eV, so levels may lie further from one edge or both than is given, and one just inside the true gap may be missed. The edges' error also passes into the formation energies of charged states, and of those with a shallow or localised carrier."]}, "run_times": {"this_property": ["Our DFT code, r²SCAN single point, 3 runs: from 2 s (4 atoms, 256 k-points) to 34 s (72 atoms, 1 k-point) on 4 vCPUs (Intel Xeon), summing to 59 s.", "Our DFT code, HSE06 single point with band energies (4 atoms, 256 k-points, bands at 2 k-points): 16 s on 16 vCPUs (AMD EPYC).", "Our DFT code, r²SCAN single point with band energies (4 atoms, 500 k-points, bands at 4 k-points): 9 s on 4 vCPUs (Intel Xeon Platinum 8124M).", "Our DFT code, r²SCAN DFPT Γ-point phonons, permittivity and Born charges with their ground state (4 atoms, 432 k-points, further k-points of its own for the field's response): 20 s on 4 vCPUs (Intel Xeon 6975P-C).", "pydefect, finite-size charge corrections, 9 runs: 2 to 3 s each on 4 vCPUs, summing to 20 s.", "Its runs, timed or not, include those on the perfect crystal, and any on an element, but not those behind its hull of competing phases."]}}